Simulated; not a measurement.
{"formula": "SnSbF5", "space_group": "Cc", "property": "refractive index and optical absorption", "method": {"name": "r²SCAN by independent particles, moved to HSE06's gap, without excitons, local fields, phonons or spin–orbit coupling", "program": "dft", "known_error": "In our tests on 54 crystals with direct gaps over 1.2 eV, it missed the refractive index measured below the gap by 3% on average, while Abbe numbers were about a quarter too high, and absorption near the edge was often only half the measured."}, "notes": ["If p, d or f levels of Sb form a band edge, spin–orbit coupling mixes them, which can brighten a weak or forbidden transition, though not one that parity forbids.", "The onsets rest on HSE06's gap, which is too narrow in such halides, and leave out excitons, which lower a real edge and so take back part of that error. In our tests on five, that gap lay from 1.5 eV under the measured edge of absorption to 0.3 above it.", "Coordinates of k are in the reciprocal axes of the conventional cell.", "The remaining notes are on the crystal's structure and ground state.", "The gap of a halide in r²SCAN is typically 25 to 35% too narrow, by our tests."], "caution": "The crystal's structure or ground state is in some doubt; see the notes after the results.", "structure": {"cell": {"a": 7.699, "b": 6.917, "c": 9.104, "beta": 101.02}, "sites": [["Sn", "4a", 0, 0.0091, 0], ["Sb", "4a", -0.0103, 0.5242, 0.7882], ["F", "4a", 0.0809, 0.2272, 0.8633], ["F", "4a", -0.0393, 0.2125, 0.1642], ["F", "4a", 0.1152, 0.4486, 0.6352], ["F", "4a", 0.2395, 0.6439, 0.8765], ["F", "4a", 0.2755, 0.0657, 0.1148]], "relaxed_in": "r²SCAN", "starting_structure": "a calculated one from the Alexandria database"}, "values": {"refractive_index_at_long_wavelengths": 1.76, "electronic_permittivity": 3.09, "refractive_index_at_589_nm": 1.8, "refractive_index_at_589_nm_by_polarisation": {"at 36° from a": 1.75, "at 47° from c": 1.82, "along b": 1.83}, "birefringence_at_long_wavelengths": 0.07, "birefringence_at_589_nm": 0.082, "abbe_number": 24, "onset_of_direct_absorption_at_1_per_μm_eV": 5.05, "onset_above_band_gap_eV": 0.31, "onset_of_direct_absorption_at_10_per_μm_eV": 5.14, "direct_absorption_at_589_nm_per_μm": 0, "efficiency_of_an_ideal_solar_cell_0.5_μm_thick_by_direct_absorption_percent": 0.0}, "ground_state": {"method": "r²SCAN", "program": "dft", "energy_above_hull_meV_per_atom": 33, "magnetic_order": "none"}, "notes_on_the_results": {"notes": ["Every transition is moved up by 0.66 eV, which makes the least direct gap 5.05 eV, as in HSE06. The band gap in HSE06 is 4.74 eV, and without phonons nothing is absorbed between the two.", "The transition across r²SCAN's least direct gap, at a point near k = (0, 0.33, 0), is weak: its Kane energy 2|p|²/m is 0.57 eV, as a mean over polarisations. The first transition at that point whose mean Kane energy is 1 eV or more lies 0.54 eV higher. But absorption is strong just above that gap, so the transition across the least direct gap doesn't describe the edge.", "The polarisations' onsets lie close together: their spread, from where one reaches 1 per μm to where all do, is 0.06 eV.", "Up to 12 eV, the mean ε₂, smoothed by 0.1 eV, has a peak of 4.6 at 6.3 eV.", "The remaining notes are on the crystal's structure and ground state.", "The crystal's relaxation moved far from the starting structure.", "The crystal lies 33 meV per atom above another structure of this formula, one built by analogy with a form of BaSbF₅, in space group Pbcm."]}, "run_times": {"this_property": ["HSE06 single point with band energies (14 atoms, 30 k-points, bands at 6 k-points): 22 s on 16 vCPUs (AMD EPYC).", "r²SCAN single point with independent-particle optics (14 atoms, 72 k-points, 36-point k-mesh for the optics, 113 bands, k·p interpolation between the k-points): 42 s on 4 vCPUs (AMD EPYC).", "r²SCAN single point with independent-particle optics (14 atoms, 72 k-points, 1 k-point for the optics, 27 empty bands): 26 s on 4 vCPUs (AMD EPYC).", "Together these used 10 vCPU-minutes."]}}